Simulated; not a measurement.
{"fragment": "H2", "formula": "H2", "covered_by": "I*, 11 in the cell, or 7.5 a nm²", "face": "θ-CuAl₂(001)", "about": "Part of a network of reactions for the thermal atomic layer deposition of CuAl2 on itself. The slab was cut from the crystal at rev-vdW-DF2's lattice (a = 6.044, c = 4.870 Å), and is 7.1 Å thick, with its lowest 55% of atoms held and Al outermost. In rev-vdW-DF2 it had the lowest surface energy of 29 endings of 9 low-index faces that aren't polar, each in its smallest cell, at chemical potentials midway between those of the film's equilibria with its two neighbouring solids. In rev-vdW-DF2's tests of this slab with Cl, CO and an adatom, a finer k-mesh than the energies' moved an energy of adsorption by up to 0.07 eV (5.8%), a wider cell (where the site was the same) by 0.02 eV (1.8%), and more held layers by 0.10 eV (8.0%), where the percentages are of those energies' mean size. The film is taken to be this form of the crystal, though it may grow in another, or be amorphous.", "method": "Plane-wave PAW DFT in our DFT code. rev-vdW-DF2 made the structures and vibrations, from starts that learned potentials proposed, and r²SCAN+rVV10, optB88-vdW and RPBE are single points on those structures. optB88-vdW is close kin to rev-vdW-DF2, so their agreement shows little. RPBE has no dispersion, so it binds large fragments too weakly, to the slab and to each other. A star marks what is adsorbed. Energies are electronic, with no zero-point energy unless they say so. PET-MAD ran with D3 dispersion. The slab is Al64Cu24, with its lowest 48 atoms held, in a cell of 1.46 nm² by 25 Å, with a dipole correction. Its k-mesh is 3×3 for structures and 3×3 for energies, which are extrapolated from a Gaussian smearing of 0.2 eV. Each energy had a search for lower electronic states. rev-vdW-DF2's also tested for a magnet, and the other methods have spin only where it found one. In a bond or a structure the slab's atoms are marked (s) and the layer's (l), and z is from the slab's highest atom under the layer alone. Atoms count as bonded within 1.22 times the sum of their covalent radii plus 0.1 Å, and hollows of different stacking aren't told apart. Wavenumbers are with the slab held still, so by the reduced mass the stretch of a bond to one of its atoms is too low, by up to about half where that atom is much the lighter. The layer is held still too, so the stretch of a heavy atom's bond to one of its light atoms can be several times too low. The layer's copies are spectators, and whatever the equation names is added to them. Every structure has that same count, which stay whole on the slab but are arranged anew, and its energy is taken against the layer alone, as its own search arranged it, which needn't be the lowest way. What is added can squeeze the spectators into the rest of a small cell, which can cost more than on a wide face at this coverage. Only a metal atom that is added, bare or in a complex, may bond to spectators, and not if one of its ligands is their like. Any other bond to one counts as another species, and so as another step. Whether such a layer would form, or last at a process's temperature, isn't tested here.", "the_layer_alone_in_rev-vdW-DF2": {"copies_by_their_bonds": {"I to 2 Al": 4, "I to 1 Al": 4, "I to 3 Al": 3}, "it_rebuilds_the_face": "It moves atoms of the slab by up to about 1.6 Å."}, "known_errors": ["Against 9 binding energies of H, O and small molecules on Ru, Rh and Ir, derived from measurements, the mean absolute error was 0.33 eV (29% of the mean size) in rev-vdW-DF2, 0.49 (43%) in r²SCAN+rVV10, 0.33 (29%) in optB88-vdW and 0.29 (25%) in RPBE. In rev-vdW-DF2, all of them were too strong. RPBE's error is mostly that of NH₃ and two alkanes, which it binds too weakly or not at all. In rev-vdW-DF2, 7 differences between them of over 0.2 eV (0.61 on average) were 25% off, and 100% had the right sign. So rev-vdW-DF2 missed our pass mark (0.2 eV and 25%, with differences under 50% off and 85% right in sign). Trends between faces are barely tested. No measured case had a halogen, a precursor or a large ligand, or was on Mo or a compound.", "That check is of clean faces. Among spectators only two values were checked, water's binding among O on Ru and CO's barrier to burning among O on Rh (with 0.44 of a layer, against the measured 0.5), and the mean absolute error was 0.18 eV (20% of the mean size) in rev-vdW-DF2, 0.33 (37%) in r²SCAN+rVV10, 0.18 (21%) in optB88-vdW and 0.27 (30%) in RPBE. These are too few for a pass.", "A lower arrangement may exist. A fragment that is no step's reactant has seldom had such a start.", "Of 161 random states and tops on covered faces, a search twice as long from another seed found one lower by over 0.1 eV for 29 (18%), by 1.12 eV at most, and only a higher one for 25. It found one for 1 of the 2 that had none.", "In 14 random cases with no spin in the narrower cells, VASP's r²SCAN+rVV10 gave the saddles' heights over their two ends within 0.008 eV of this program's on average (1.0% of their mean size), and 0.04 eV at worst."], "search": "The learned potential PET-MAD relaxed 112 starts, and then 128 changes to the lowest. The starts brought the free molecule down onto the layer or into a hole in it, or took its poses from the clean face, so a lower form may lie behind a barrier. Some were set aside, as it left the surface (5 starts). Another learned potential relaxed the lowest again. DFT relaxed 5 of the proposed structures.", "reaction": "H2(g) → H2*", "its_energy_eV": {"covered": {"rev-vdW-DF2": -0.06, "r²SCAN+rVV10": -0.05, "optB88-vdW": -0.08, "RPBE": 0.02, "range": "0.10 eV, of values near zero (0.03 eV without RPBE)", "signs": "too near zero to tell"}, "clean": {"rev-vdW-DF2": -0.05, "r²SCAN+rVV10": -0.05, "optB88-vdW": -0.06, "RPBE": 0.01}}, "rise_from_the_clean_face_eV": {"rev-vdW-DF2": -0.01, "r²SCAN+rVV10": 0.0, "optB88-vdW": -0.02, "RPBE": 0.01, "range": "0.03 eV, of values near zero (0.02 eV without RPBE)", "signs": "too near zero to tell"}, "in_rev-vdW-DF2": {"bonded": "it lies clear of the slab", "bonded_on_the_clean_face": "no bond to the slab", "bonds_to_the_slab_Å": "none, and the nearest contact is 4.90 Å", "own_bonds_Å": {"H1–H2": 0.75}, "bader_charge_e": -0.01, "bader_charges_e": {"H1": -0.01, "H2": -0.0}, "work_function_eV": {"the_layer_alone": 4.92, "with_it": 4.92}, "wavenumbers_cm-1": "9 56 83 121 150 4271", "to_the_nearest_spectators_Å": ["H2–I(l) 3.53", "H1–I(l) 3.72", "H2–I(l) 3.83"], "structure_Å": "H1 0.00 0.00 4.64; H2 -0.56 -0.30 4.24; I(l) -2.37 -2.86 2.62; I(l) 1.23 2.28 1.98; I(l) 1.42 -2.32 1.66"}, "notes_on_the_results": {"doubts": ["H2*, with the layer, moves an atom of the slab by about 1.59 Å, so it doesn't simply lie on the face as that was cut."]}, "run_times": ["a search for a fragment's layers with the learned potential PET-MAD (104 atoms): 2,103 s on 16 vCPUs (AMD EPYC).", "anneals by molecular dynamics, and relaxations with a learned potential, and not DFT (99 atoms): 122 s on one shared H100.", "relaxations with a learned potential, and not DFT, 2 runs (99 to 101 atoms): 2 s each on one shared H100.", "rev-vdW-DF2 relaxation of a slab in our DFT code, 9 runs (99 to 101 atoms): 149 to 1,043 s each on 16 vCPUs (AMD EPYC, Intel Xeon).", "rev-vdW-DF2 single point on a slab in our DFT code, with a search for lower electronic states, 4 runs (99 to 101 atoms): 47 to 450 s each on 16 vCPUs (AMD EPYC, Intel Xeon).", "a search for a fragment's poses with the learned potential PET-MAD (90 atoms): 139 s on 16 vCPUs (AMD EPYC).", "a search for a fragment's poses among spectators with the learned potential PET-MAD (101 atoms): 1,030 s on 16 vCPUs (Intel Xeon).", "r²SCAN+rVV10 single point on a slab in our DFT code, with a search for lower electronic states, 2 runs (99 to 101 atoms): 138 to 638 s each on 16 vCPUs (AMD EPYC, Intel Xeon).", "optB88-vdW single point on a slab in our DFT code, with a search for lower electronic states, 2 runs (99 to 101 atoms): 39 to 168 s each on 16 vCPUs (AMD EPYC, Intel Xeon).", "RPBE single point on a slab in our DFT code, with a search for lower electronic states, 2 runs (99 to 101 atoms): 32 to 77 s each on 16 vCPUs (AMD EPYC, Intel Xeon).", "rev-vdW-DF2 force constants of an adsorbate by finite differences in our DFT code (101 atoms): 458 s on 16 vCPUs (Intel Xeon)."]}